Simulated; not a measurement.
{"formula": "BaIr2Sn2", "space_group": "P4/nmm", "property": "plasma frequency and Fermi velocity", "method": {"name": "r²SCAN", "program": "The DFT code and BoltzTraP2 26.3.1", "known_error": "In our tests on 28 metals, its plasma frequencies missed the measured ones by 13% in the median and were mostly too high, most of all in the magnets Fe and FeSn, at 1.7 and 2.6 times the measured."}, "notes": ["BoltzTraP2 interpolated the bands from 594 irreducible k-points. The sums over the Fermi surface are at 300 K, without spin–orbit coupling. The plasma frequency is Drude's, unscreened. All electrons are taken to have one mean free path λ, which isn't calculated. Correlations that make electrons heavier are left out."], "values": {"plasma_frequency_eV": 3.39, "rms_fermi_velocity_1e5_m_per_s": 4.43, "resistivity_times_mean_free_path_1e-16_ohm_m2": 20.1, "lowest_plasma_frequency_eV": 1.8, "highest_plasma_frequency_eV": 3.95, "resistivity_times_mean_free_path_along_best_axis_1e-16_ohm_m2": 14.8, "resistivity_times_mean_free_path_along_worst_axis_1e-16_ohm_m2": 71.5}, "structure": {"origin_choice": 2, "cell": {"a": 4.592, "c": 11.035}, "sites": [["Ba", "2c", 0.25, 0.25, 0.2459], ["Ir", "2a", 0.75, 0.25, 0], ["Ir", "2c", 0.25, 0.25, 0.6276], ["Sn", "2b", 0.75, 0.25, 0.5], ["Sn", "2c", 0.25, 0.25, 0.8755]], "relaxed_in": "r²SCAN", "starting_structure": "a calculated one from the Open Quantum Materials Database"}, "ground_state": {"method": "r²SCAN", "program": "dft", "energy_above_hull_meV_per_atom": 14, "magnetic_order": "none"}, "notes_on_the_results": {"notes": ["The plasma frequency is 3.95 eV in the ab plane and 1.80 along c, with a root mean square of 3.39. On their own k-mesh, these sums have 0.52 states per eV and atom at the Fermi level.", "The resistivity times λ is 14.8 × 10⁻¹⁶ Ω m² in the ab plane and 71.5 along c, with a harmonic mean of 20.1."]}, "run_times": {"this_property": ["r²SCAN single point with band energies (10 atoms, 196 k-points, bands at 40 k-points): 23 s on 4 vCPUs (AMD EPYC).", "r²SCAN single point with band energies, 6 runs (10 atoms, 196 k-points): from 11 s (bands at 228 k-points) to 21 s (bands at 594 k-points) on 16 vCPUs (AMD EPYC), summing to 94 s.", "BoltzTraP2, band interpolation and Boltzmann transport, 4 runs (10 atoms, 11 bands): from 3 s (40 irreducible k-points) to 6 s (594 irreducible k-points) on 4 vCPUs (AMD EPYC), summing to 17 s.", "Together these used 28 vCPU-minutes."]}}